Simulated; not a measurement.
{"formula": "Hf2IrPt5", "space_group": "Pbam", "property": "electric field gradients and quadrupole couplings", "method": {"name": "r²SCAN", "program": "dft", "known_error": "These runs use's own PAW data, which differ from the ground state's."}, "notes": ["The gradients are for atoms at rest. Vzz is the tensor's principal value of largest size. A coupling is the size of eQVzz/h, for the isotope's tabulated quadrupole moment Q (Stone, IAEA, INDC(NDS)-0833, 2021). A site's number counts its element's sites in the structure's order.", "Spin–orbit coupling is left out, which can move the gradients at and beside Hf, Ir and Pt. In our tests it moved some heavy elements' by next to nothing, and Bi's in Bi₂Se₃ by over half."], "caution": "Some of these results are doubtful; see the notes after them.", "structure": {"cell": {"a": 5.659, "b": 11.323, "c": 3.977}, "sites": [["Hf", "4g", 0.2438, 0.1225, 0], ["Ir", "2b", 0, 0, 0.5], ["Pt", "2d", 0, 0.5, 0.5], ["Pt", "4g", 0.2504, 0.3755, 0], ["Pt", "4h", 0.0027, 0.7503, 0.5]], "relaxed_in": "r²SCAN", "starting_structure": "a calculated one from the Alexandria database"}, "values": {"sites": {"Hf": {"Vzz_1e21_V_per_m2": -1.15, "asymmetry": 0.86, "isotope": "177Hf", "quadrupole_coupling_size_MHz": 93.3, "highest_NQR_line_MHz": 18.4}, "Ir": {"Vzz_1e21_V_per_m2": -5.12, "asymmetry": 0.44, "Vzz_axis": "at 89° to its shortest bond (to Hf)", "isotope": "191Ir", "quadrupole_coupling_size_MHz": 101, "highest_NQR_line_MHz": 52.1}, "Pt1": {"Vzz_1e21_V_per_m2": -7.22, "asymmetry": 0.51}, "Pt2": {"Vzz_1e21_V_per_m2": -6.11, "asymmetry": 0.35}, "Pt3": {"Vzz_1e21_V_per_m2": -6.59, "asymmetry": 0.09}}}, "ground_state": {"method": "r²SCAN", "program": "dft", "energy_above_hull_meV_per_atom": 7, "magnetic_order": "none"}, "notes_on_the_results": {"notes": ["By Löwdin's projections in the DFT code, Ir's d orbitals hold 8.06 electrons, and dxy + dx²−y² − (dxz + dyz)/2 − dz² is +0.06, with z along the axis of Vzz. These counts move charge from anions to cations, so they compare only between sites with like neighbours, and to about 0.03 electron. A positive imbalance makes Vzz more positive, but uneven p orbitals, which aren't counted, often outweigh it.", "The gradient at Pt1, Pt2 and Pt3 is what is left of large parts that cancel.", "The gradient at Ir is less sure than the known error says.", "At Hf, Pt1, Pt2 and Pt3, a coarser mesh of k-points may change the gradient by up to a quarter, or by 0.04 × 10²¹ V/m² where it is small.", "We haven't compared a gradient at Pt1, Pt2 and Pt3 with measurement, so the known error doesn't cover it.", "Where the asymmetry is near 1, Vzz's sign and axis say little."]}, "run_times": {"this_property": ["r²SCAN single point with electric field gradients (16 atoms, 704 k-points): 3.0 min on 4 vCPUs (Intel Xeon).", "r²SCAN single point with electric field gradients on a coarser k-mesh as a check (16 atoms, 324 k-points): 70 s on 4 vCPUs (Intel Xeon).", "r²SCAN single point (16 atoms, 324 k-points): 55 s on 16 vCPUs (Intel Xeon).", "Together these used 31 vCPU-minutes."]}}